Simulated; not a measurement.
{"formula": "YbBiCl6", "space_group": "C2", "property": "altermagnetism and spin splitting", "method": {"name": "r²SCAN+rVV10", "program": "dft", "known_error": "Its classing of a given order agreed with a second analysis for all 137 antiferromagnets in our tests, so it is as sure as the calculated order and structure."}, "notes": ["The values leave out spin–orbit coupling.", "The remaining notes are on the crystal's structure and ground state.", "r²SCAN binds trivalent Yb too weakly, by about 0.6 eV for each Yb atom beyond its usual error, and divalent YbCl₂ by 0.4, in our tests against measurement. It also puts Yb's filled 4f levels too high, which narrows the gap of a compound of divalent Yb or closes it.", "Beside the open 4f shell of trivalent Ce, Eu or Yb, the gap in r²SCAN+rVV10 usually opens at the 4f levels, and was 4 to 8 times too narrow in our tests on five oxides.", "r²SCAN+rVV10 can choose the wrong magnetic order, or give one to a crystal that really has none."], "values": {"is_altermagnet": false, "largest_spin_moment_within_a_sphere_μB": 0.86}, "structure": {"cell": {"a": 6.807, "b": 11.877, "c": 6.325, "beta": 111.14}, "sites": [["Yb", "2a", 0, 0, 0], ["Bi", "2a", 0, 0.6685, 0], ["Cl", "4c", 0.226, 0.8402, 0.2565], ["Cl", "4c", 0.2336, 0.007, 0.7524], ["Cl", "4c", 0.2529, 0.656, 0.7522]], "relaxed_in": "r²SCAN+rVV10", "starting_structure": "a guess, made by putting other elements into another crystal's structure, and relaxing or resizing it with learned potentials"}, "ground_state": {"method": "r²SCAN+rVV10", "program": "dft", "energy_above_hull_meV_per_atom": 14, "magnetic_order": "antiferromagnetic"}, "notes_on_the_results": {"notes": ["In the calculated order, spins are opposed in all of the Yb–Yb pairs at 6.33 Å and in all at 6.81 Å. The real crystal's pattern can be another.", "It isn't an altermagnet, since a translation takes one spin's atoms to the other's, which makes the two spins' bands the same at every k-point. None of the orders that were searched is one."]}}